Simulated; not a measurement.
{"formula": "Pb5H2Cl12", "space_group": "P-1", "property": "Bader charges", "method": {"name": "r²SCAN+rVV10, with Bader's analysis of the density", "program": "our DFT code", "known_error": "In our tests on over 100 crystals, our DFT code's and VASP's mean charges of an element differed by 0.01 e in the median, and by about 0.3 e at most, in perchlorates, where our DFT code's match a calculation with all the electrons."}, "notes": ["Sites are numbered by element in the order of the structure's list, and are given only where an element's atoms differ by 0.05 e or more.", "A Bader charge is not an oxidation state: in a salt it's usually smaller, and in an alloy it also counts how the atoms share the space.", "Our own script averages the atoms' charges, and gives any maximum of the density on a bond between two like atoms of a non-metal or metalloid to those atoms.", "The values leave out spin–orbit coupling.", "The remaining notes are on the crystal's structure and ground state.", "Without spin–orbit coupling, the gap in r²SCAN+rVV10 of a halide of Tl or Pb is typically about 10% too narrow.", "With spin–orbit coupling a gap in r²SCAN+rVV10 is usually too narrow, so it needn't be nearer the real one than the gap without."], "caution": "The crystal's structure or ground state is in some doubt; see the notes after the results.", "structure": {"cell": {"a": 7.081, "b": 8.681, "c": 9.118, "alpha": 101.28, "beta": 99.69, "gamma": 110.8}, "sites": [["Pb", "1a", 0, 0, 0], ["Pb", "2i", 0.3227, 0.6407, 0.6609], ["Pb", "2i", 0.322, 0.6531, 0.1699], ["H", "2i", 0.1112, 0.1242, 0.4046], ["Cl", "2i", -0.0731, 0.012, 0.3122], ["Cl", "2i", 0.0741, 0.6789, 0.8987], ["Cl", "2i", 0.0886, 0.6733, 0.3998], ["Cl", "2i", 0.3786, 0.3085, 0.0325], ["Cl", "2i", 0.3843, 0.3137, 0.5423], ["Cl", "2i", 0.5971, 0.998, 0.778]], "relaxed_in": "r²SCAN+rVV10", "starting_structure": "a calculated one from the Alexandria database"}, "values": {"mean_charges_e": {"Pb": 1.36, "H": 0.4, "Cl": -0.63}, "charges_of_unlike_sites_e": {"Cl1": -0.41, "Cl2": -0.69, "Cl3": -0.66, "Cl4": -0.7, "Cl5": -0.67, "Cl6": -0.68}, "mean_basin_volumes_Å3": {"Pb": 24.1, "H": 3.2, "Cl": 30.6}}, "ground_state": {"method": "r²SCAN+rVV10", "program": "our DFT code", "energy_above_hull_meV_per_atom": 65, "magnetic_order": "none"}, "notes_on_the_results": {"notes": ["The remaining notes are on the crystal's structure and ground state.", "The crystal's relaxation moved far from the starting structure."]}, "run_times": {"this_property": ["Our DFT code, r²SCAN+rVV10 single point with Bader charges (19 atoms, 80 k-points): 41 s on 16 vCPUs (Intel Xeon)."]}}